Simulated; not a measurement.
{"formula": "BaPdAuBi2", "space_group": "P2_1/m", "property": "plasma frequency and Fermi velocity", "method": {"name": "r²SCAN+rVV10", "program": "The DFT code and BoltzTraP2 26.3.1", "known_error": "In our tests on 28 metals, its plasma frequencies missed the measured ones by 13% in the median and were mostly too high, most of all in the magnets Fe and FeSn, at 1.7 and 2.6 times the measured."}, "notes": ["BoltzTraP2 interpolated the bands from 4240 irreducible k-points. The sums over the Fermi surface are at 300 K, without spin–orbit coupling. The plasma frequency is Drude's, unscreened. All electrons are taken to have one mean free path λ, which isn't calculated. Correlations that make electrons heavier are left out."], "structure": {"cell": {"a": 4.983, "b": 4.924, "c": 11.017, "beta": 91.25}, "sites": [["Ba", "2e", 0.2381, 0.25, 0.244], ["Pd", "2e", 0.253, 0.25, 0.6186], ["Au", "2e", 0.8035, 0.25, 1.0006], ["Bi", "2e", 0.2945, 0.25, 0.8659], ["Bi", "2e", 0.7484, 0.25, 0.5004]], "relaxed_in": "r²SCAN+rVV10", "starting_structure": "a calculated one from the Open Quantum Materials Database"}, "values": {"plasma_frequency_eV": 3.51, "rms_fermi_velocity_1e5_m_per_s": 5.83, "resistivity_times_mean_free_path_1e-16_ohm_m2": 24.9, "lowest_plasma_frequency_eV": 2.8, "highest_plasma_frequency_eV": 4.06, "resistivity_times_mean_free_path_along_best_axis_1e-16_ohm_m2": 19.2, "resistivity_times_mean_free_path_along_worst_axis_1e-16_ohm_m2": 35.9}, "ground_state": {"method": "r²SCAN+rVV10", "program": "dft", "energy_above_hull_meV_per_atom": 25, "magnetic_order": "none"}, "notes_on_the_results": {"notes": ["The plasma frequency is 4.06 eV along b, 3.55 along a and 2.80 along c, with a root mean square of 3.51. On their own k-mesh, these sums have 0.37 states per eV and atom at the Fermi level.", "The resistivity times λ is 19.2 × 10⁻¹⁶ Ω m² along b, 24.7 at 2° from a and 35.9 at 2° from the normal to the ab plane, with a harmonic mean of 24.9."]}, "run_times": {"this_property": ["r²SCAN+rVV10 single point with band energies, 13 runs (10 atoms, 168 k-points): from 11 s (bands at 88 k-points) to 32 s (bands at 1,060 k-points) on 16 vCPUs, summing to 5.3 min.", "BoltzTraP2, band interpolation and Boltzmann transport, 4 runs (10 atoms): from 4 s (5 bands, 88 irreducible k-points) to 17 s (6 bands, 1,575 irreducible k-points) on 4 vCPUs (AMD EPYC), summing to 32 s.", "BoltzTraP2, band interpolation and Boltzmann transport (10 atoms, 6 bands, 4,240 irreducible k-points): 41 s on 32 vCPUs (AMD EPYC).", "Together these used 1.8 vCPU-hours."]}}